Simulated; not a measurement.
{"formula": "Sr3Pd8Zn", "space_group": "R3m", "property": "relaxed structure and formation energy", "method": {"name": "r²SCAN", "program": "dft", "known_error": "On alloys and other crystals with few anions or none in our tests, it missed measured formation enthalpies by 0.05 eV per atom and volumes by 1.5% on average. Its competing phases and elements may have used any of our builds. Put on one zero, their energies agreed within 0.13 meV per atom in nine of ten, but about one magnetic run in fifty ended in another state."}, "notes": ["A learned potential took the relaxation's first steps, and DFT finished it. No distortion of lower symmetry was looked for, except any that an order of spins or orbitals brings, so the crystal may be unstable against one.", "The hull is built from a list of measured and predicted phases of these elements, in the same method. Most of those were relaxed by a learned potential and then loosely by DFT, which in a few left the potential's cell as it was.", "In our tests the cohesive energies of 22 transition metals missed by 0.4 eV per atom on average, and a compound carries its elements' errors in proportion.", "The states at the Fermi level are averaged over about 0.1 eV.", "A label such as Sr1 counts that element's sites, in the structure's order.", "The formation energy is relative to fcc Sr (ferromagnetic in r²SCAN, unlike the real metal; the moments lower that metal by about 8 meV per Sr atom), fcc Pd (ferromagnetic in r²SCAN, unlike the real metal; the moments lower that metal by about 10 meV per Pd atom) and hcp Zn.", "Our list of phases has no other structure of this formula, so none was compared."], "structure": {"cell": {"a": 5.494, "c": 26.686}, "sites": [["Sr", "3a", 0, 0, 0], ["Sr", "3a", 0, 0, 0.1296], ["Sr", "3a", 0, 0, 0.5167], ["Pd", "3a", 0, 0, 0.3164], ["Pd", "3a", 0, 0, 0.8175], ["Pd", "9b", 0.1665, 0.8335, 0.9021], ["Pd", "9b", 0.168, 0.832, 0.3989], ["Zn", "3a", 0, 0, 0.6477]], "relaxed_in": "r²SCAN", "before_relaxation": {"source": "a calculated one from the Alexandria database", "space_group": "R3m", "cell": {"a": 5.548, "c": 26.865}, "sites": [["Sr", "3a", 0, 0, 0], ["Sr", "3a", 0, 0, 0.1295], ["Sr", "3a", 0, 0, 0.5158], ["Pd", "3a", 0, 0, 0.3167], ["Pd", "3a", 0, 0, 0.8175], ["Pd", "9b", 0.1666, 0.8334, 0.902], ["Pd", "9b", 0.1679, 0.8321, 0.399], ["Zn", "3a", 0, 0, 0.6448]]}}, "values": {"formation_energy_eV_per_atom": -0.526, "energy_above_hull_meV_per_atom": 90, "cohesive_energy_eV_per_atom": 3.83, "band_gap_eV": 0.0, "states_at_fermi_level_per_eV_per_atom": 0.66, "unenhanced_sommerfeld_coefficient_mJ_per_K2_per_mol_of_atoms": 1.55, "density_g_per_cm3": 8.42, "volume_Å3_per_atom": 19.38, "magnetic_order": "none", "dimensions_of_bonding": 3, "is_polar": true, "nearest_neighbours_Å": {"Pd–Pd": 2.68, "Pd–Zn": 2.75, "Sr–Pd": 3.06}, "neighbours": {"Sr1": "12 Pd (3 at 3.06, 3 at 3.20 and 6 at 3.26 Å), 3 Zn at 3.21 Å and 1 Sr at 3.46 Å", "Sr2": "12 Pd (3 at 3.22 and 9 at 3.24 Å) and 4 Sr (1 at 3.46 and 3 at 3.48 Å)", "Sr3": "12 Pd (6 at 3.08, 3 at 3.29 and 3 at 3.53 Å), 3 Sr at 3.48 Å and 1 Zn at 3.50 Å", "Pd1": "6 Pd (3 at 2.68 and 3 at 2.72 Å), 3 Zn at 3.17 Å and 3 Sr at 3.20 Å [distorted icosahedron]", "Pd2": "6 Pd (3 at 2.76 and 3 at 2.77 Å) and 6 Sr (3 at 3.22 and 3 at 3.29 Å) [icosahedron]", "Pd3": "6 Pd at 2.68 to 2.76 Å, 4 Sr (1 at 3.06, 2 at 3.08 and 1 at 3.24 Å) and 2 Zn at 3.46 Å [distorted icosahedron]", "Pd4": "6 Pd (1 at 2.72, 2 at 2.73 and 3 at 2.77 Å), 1 Zn at 2.75 Å and 5 Sr (2 at 3.24, 2 at 3.26 and 1 at 3.53 Å) [icosahedron]", "Zn": "12 Pd (3 at 2.75, 3 at 3.17 and 6 at 3.46 Å) and 4 Sr (3 at 3.21 and 1 at 3.50 Å)"}, "lowest_mixture_of_other_formulas": [{"formula": "SrPd2", "space_group": "Fd-3m", "share_of_atoms": 0.75, "formation_energy_eV_per_atom": -0.661, "structure_is_from": "the Materials Project"}, {"formula": "Pd2Zn", "space_group": "Pnma", "share_of_atoms": 0.25, "formation_energy_eV_per_atom": -0.48, "structure_is_from": "the Materials Project"}], "energy_above_that_mixture_meV_per_atom": 90}, "notes_on_the_results": {"notes": ["No lower state came from starting with parallel spins."]}, "run_times": {"relaxation_and_ground_state": ["The learned potential PET-MAD, first guess at the structure, which DFT may not use (12 atoms): 8 s on 4 vCPUs (AMD EPYC).", "r²SCAN single point, 5 runs (12 atoms): from 18 s (49 k-points, spin-polarised) to 36 s (500 k-points) on 4 vCPUs (Intel Xeon), summing to 2.3 min.", "r²SCAN relaxation (12 atoms, 196 k-points, 5 steps): 18 s on 16 vCPUs (Intel Xeon).", "r²SCAN single point with band energies (12 atoms, 196 k-points, bands at 98 k-points): 26 s on 16 vCPUs (Intel Xeon).", "Together these used 21 vCPU-minutes."]}}